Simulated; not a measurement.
{"layers_of": "SiH3", "formula": "SiH3", "series": "Only the coverage changes.", "face": "Co(0001)", "about": "Part of a network of reactions for the thermal atomic layer deposition of Co on itself. The slab was cut from the crystal at rev-vdW-DF2's lattice (a = 2.478, c = 4.003 Å), and is 6.0 Å thick, with its lowest 50% of atoms held. It's a magnet in rev-vdW-DF2, with up to 1.7 μB on an atom, and the learned potentials that proposed its structures take no spin. In rev-vdW-DF2's tests of this slab with Cl, CO and an adatom, a finer k-mesh than the energies' moved an energy of adsorption by up to 0.02 eV (1.2%), a wider cell (where the site was the same) by 0.01 eV (0.7%), and more held layers by 0.02 eV (0.9%), where the percentages are of those energies' mean size. r²SCAN+rVV10 makes the clean slab a stronger magnet than rev-vdW-DF2 does (1.80 μB an atom against 1.67), and can stand apart on it: counted from CH₄ and H₂, it puts a C atom 0.67 eV higher, against at most 0.13 on the pure metals without spin.", "method": "Plane-wave PAW DFT in our DFT code. rev-vdW-DF2 made the structures and vibrations, from starts that learned potentials proposed, and r²SCAN+rVV10, optB88-vdW and RPBE are single points on those structures. optB88-vdW is close kin to rev-vdW-DF2, so their agreement shows little. RPBE has no dispersion, so it binds large fragments too weakly, to the slab and to each other. A star marks what is adsorbed. Energies are electronic, with no zero-point energy unless they say so. PET-MAD ran with D3 dispersion. The slab is Co64, with its lowest 32 atoms held, in a cell of 0.85 nm² by 22.5 Å, with a dipole correction. Its k-mesh is 2×2 shifted for structures and 3×3 shifted for energies, which are extrapolated from a Gaussian smearing of 0.2 eV. Each energy had a search for lower electronic states. rev-vdW-DF2's also tested for a magnet, and the other methods have spin only where it found one. Each layer is the lowest that was found with every copy whole and touching the slab, and with no atom of the slab over about 1.8 Å from its site. It has to repeat with the cell, so an order that doesn't fit is missed. Copies may not come within bonding distance, of about 1.25 single bonds, except by metal, Si or B atoms, or as bare P. Nothing here tests a layer against breaking up, or against a compound of the film.", "known_errors": ["Against 9 binding energies of H, O and small molecules on Ru, Rh and Ir, derived from measurements, the mean absolute error was 0.33 eV (29% of the mean size) in rev-vdW-DF2, 0.49 (43%) in r²SCAN+rVV10, 0.33 (29%) in optB88-vdW and 0.29 (25%) in RPBE. In rev-vdW-DF2, all of them were too strong. RPBE's error is mostly that of NH₃ and two alkanes, which it binds too weakly or not at all. In rev-vdW-DF2, 7 differences between them of over 0.2 eV (0.61 on average) were 25% off, and 100% had the right sign. So rev-vdW-DF2 missed our pass mark (0.2 eV and 25%, with differences under 50% off and 85% right in sign). Trends between faces are barely tested. No measured case had a halogen, a precursor or a large ligand, or was on Mo or a compound.", "Against the 7 densest layers seen in vacuum on Ru and Rh, the mean absolute error was 0.10 of a layer (17% of the mean size) in rev-vdW-DF2, 0.14 (23%) in r²SCAN+rVV10, 0.10 (17%) in optB88-vdW and 0.08 (14%) in RPBE. Ours end where one more molecule binds by under 30 kT, partly at assumed temperatures, and Cl's and Br's were 56% and 31% too dense in rev-vdW-DF2, though slow sticking may limit the measured ones. Against 2 measured falls of binding with coverage on Ru, the mean absolute error was 0.18 eV (41% of the mean size) in rev-vdW-DF2, 0.15 (34%) in r²SCAN+rVV10, 0.18 (40%) in optB88-vdW and 0.07 (16%) in RPBE. So rev-vdW-DF2 met our pass mark (20% in the layers, and 0.2 eV and 50% in the falls). No measured case was of a large ligand, or on Mo or a compound.", "For 42 random fragments and faces, a search twice as long from another seed differed by 0.010 eV a copy on average over 216 counts (4% of their mean change with coverage), and 0.24 at worst, where no atom of the slab had moved by over 0.8 Å. Where one had, it was 0.037 eV a copy on average over 69 counts (11% of their mean change with coverage), and 0.23 at worst.", "In 54 random cases with no spin in the narrower cells, VASP's r²SCAN+rVV10 gave the changes in a copy's mean energy with coverage within 0.011 eV of this program's on average (2.4% of their mean size), and 0.05 eV at worst."], "search": "At each count the learned potential PET-MAD began 64 to 96 relaxations, of ordered and random arrangements and of changes to the lowest. Another learned potential also ranked the lowest, with short anneals. DFT relaxed up to 3 of each count, and a lower one may exist.", "reaction": "SiH4(g) → SiH3* + 0.5 H2(g)", "how_to_read": "A further copy's energy is the mean for those added since the row before. Structures have z from the clean slab's highest atom, and leave out H. Distances between copies leave out H. Only the last listed copy vibrates, with everything else still, and it needn't be a typical one.", "clean_face_in_rev-vdW-DF2": {"sides_Å": [[9.91, 0.0], [-4.96, 8.58]], "repeats_of_its_smallest_cell": 16, "work_function_eV": 5.21, "highest_atoms_Å": "Co 0.00 1.43 -1.94; Co -1.24 3.57 -1.94; Co -2.48 5.72 -1.94; Co -3.72 7.87 -1.94; Co 2.48 1.43 -1.94; Co 1.24 3.57 -1.94; Co 0.00 5.72 -1.94; Co -1.24 7.87 -1.94; Co 4.96 1.43 -1.94; Co 3.72 3.57 -1.94; Co 2.48 5.72 -1.94; Co 1.24 7.87 -1.94; Co 7.44 1.43 -1.94; Co 6.20 3.58 -1.94; Co 4.96 5.72 -1.94; Co 3.72 7.87 -1.94; Co 1.24 0.71 0.00; Co 0.00 2.86 0.00; Co -1.24 5.01 0.00; Co -2.48 7.15 0.00; Co 3.72 0.72 0.00; Co 2.47 2.86 0.00; Co 1.24 5.01 0.00; Co 0.00 7.15 0.00; Co 6.19 0.71 0.00; Co 4.95 2.86 0.00; Co 3.72 5.01 0.00; Co 2.48 7.15 0.00; Co 8.67 0.71 0.00; Co 7.43 2.86 0.00; Co 6.19 5.01 0.00; Co 4.95 7.15 0.00"}, "layers": [{"copies": 1, "per_nm²": 1.2, "each_further_copy_eV": {"rev-vdW-DF2": -1.68, "r²SCAN+rVV10": -1.66, "optB88-vdW": -1.49, "RPBE": -0.95, "range": "0.73 eV, 51% of their mean size (0.19 eV without RPBE)", "signs": "agree"}, "in_rev-vdW-DF2": {"copies_by_their_bonds": {"H to 1 Co (×2); Si to 3 Co": 1}, "bonds_to_the_slab_Å": {"H–Co": "1.59", "Si–Co": "2.23 to 2.25"}, "mean_bader_charge_e": 0.06, "work_function_eV": 4.87, "moment_of_the_cell_μB": {"clean": 106.89, "with_it": 105.08}, "largest_move_of_a_slab_atom_Å": 0.1, "the_last_copy's_wavenumbers_cm-1": "185 185 327 354 397 465 556 862 874 1584 1589 2144", "structure_Å": "Si 0.06 1.40 1.70"}}, {"copies": 2, "per_nm²": 2.4, "each_further_copy_eV": {"rev-vdW-DF2": -1.39, "r²SCAN+rVV10": -1.55, "optB88-vdW": -1.2, "RPBE": -0.62, "range": "0.93 eV, 78% of their mean size (0.35 eV without RPBE)", "signs": "agree"}, "mean_of_all_copies_eV": {"rev-vdW-DF2": -1.53, "r²SCAN+rVV10": -1.6, "optB88-vdW": -1.35, "RPBE": -0.78}, "in_rev-vdW-DF2": {"copies_by_their_bonds": {"H to 1 Co (×2); Si to 3 Co": 2}, "bonds_to_the_slab_Å": {"H–Co": "1.61 to 1.63", "Si–Co": "2.22 to 2.29"}, "to_the_nearest_other_copy_Å": "5.22", "mean_bader_charge_e": 0.01, "work_function_eV": 4.65, "moment_of_the_cell_μB": {"clean": 106.89, "with_it": 103.9}, "largest_move_of_a_slab_atom_Å": 0.08, "the_last_copy's_wavenumbers_cm-1": "169 185 325 391 452 549 554 1073 1099 1485 1488 2131", "structure_Å": "Si 4.87 5.67 1.72; Si -1.14 2.20 1.73"}}], "denser_layers": "With 3 copies PET-MAD's relaxations left no such layer: a copy broke up (32 starts). DFT didn't try that count. So the last row is where the search ended, and a real layer may saturate before or after it.", "whether_the_methods_agree_on_further_copies": {"margin_eV": 0.05, "on_each_member's_sign": {"agree": 2, "disagree": 0}, "on_each_pair's_order": {"agree": 1, "disagree": 0}}, "run_times": ["a search for a fragment's layers with the learned potential PET-MAD (76 atoms): 647 s on 16 vCPUs (Intel Xeon).", "anneals by molecular dynamics, and relaxations with a learned potential, and not DFT, 2 runs (68 to 72 atoms): 77 to 116 s each on one shared H100.", "relaxations with a learned potential, and not DFT, 2 runs (68 to 72 atoms): 1 s each on one shared H100.", "rev-vdW-DF2 relaxation of a slab in our DFT code, 8 runs (64 to 72 atoms): 82 to 374 s each on 16 vCPUs (AMD EPYC, Intel Xeon).", "rev-vdW-DF2 single point on a slab in our DFT code, with a search for lower electronic states, 4 runs (64 to 72 atoms): 131 to 294 s each on 16 vCPUs (AMD EPYC, Intel Xeon).", "r²SCAN+rVV10 single point on a slab in our DFT code, with a search for lower electronic states, 3 runs (64 to 72 atoms): 241 to 308 s each on 16 vCPUs (AMD EPYC).", "optB88-vdW single point on a slab in our DFT code, with a search for lower electronic states, 3 runs (64 to 72 atoms): 170 to 277 s each on 16 vCPUs (AMD EPYC, Intel Xeon).", "RPBE single point on a slab in our DFT code, with a search for lower electronic states, 3 runs (64 to 72 atoms): 124 to 445 s each on 16 vCPUs (AMD EPYC, Intel Xeon).", "rev-vdW-DF2 force constants of an adsorbate by finite differences in our DFT code, 2 runs (68 to 72 atoms): 323 to 753 s each on 16 vCPUs (AMD EPYC, Intel Xeon)."]}